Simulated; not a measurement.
{"formula": "Sr4PdGa", "space_group": "C2/c", "property": "plasma frequency and Fermi velocity", "method": {"name": "r²SCAN", "program": "The DFT code and BoltzTraP2 26.3.1", "known_error": "In our tests on 28 metals, its plasma frequencies missed the measured ones by 13% in the median and were mostly too high, most of all in the magnets Fe and FeSn, at 1.7 and 2.6 times the measured."}, "notes": ["BoltzTraP2 interpolated the bands from 384 irreducible k-points. The sums over the Fermi surface are at 300 K, without spin–orbit coupling. The plasma frequency is Drude's, unscreened. All electrons are taken to have one mean free path λ, which isn't calculated. Correlations that make electrons heavier are left out.", "These are the figures of the magnetic order that is given, and can change much with that order."], "caution": "The crystal's structure or ground state is in some doubt; see the notes after the results.", "structure": {"cell": {"a": 10.026, "b": 14.69, "c": 7.198, "beta": 123.77}, "sites": [["Sr", "8f", 0.124, 0.1786, 0.0904], ["Sr", "8f", 0.205, 0.4434, 0.2692], ["Pd", "4e", 0, 0.005, 0.25], ["Ga", "4e", 0, 0.6357, 0.25]], "relaxed_in": "r²SCAN", "starting_structure": "a calculated one from the Alexandria database"}, "values": {"plasma_frequency_eV": 1.83, "rms_fermi_velocity_1e5_m_per_s": 2.89, "resistivity_times_mean_free_path_1e-16_ohm_m2": 45.7, "lowest_plasma_frequency_eV": 1.71, "highest_plasma_frequency_eV": 1.97, "resistivity_times_mean_free_path_along_best_axis_1e-16_ohm_m2": 40.9, "resistivity_times_mean_free_path_along_worst_axis_1e-16_ohm_m2": 51.0, "spin_polarisation_of_current_percent": 7}, "ground_state": {"method": "r²SCAN", "program": "dft", "energy_above_hull_meV_per_atom": 52, "magnetic_order": "ferromagnetic"}, "notes_on_the_results": {"notes": ["The plasma frequency is 1.97 eV along b, 1.80 at 3° from a and 1.71 at 3° from the normal to the ab plane, with a root mean square of 1.83.", "The resistivity times λ is 40.9 × 10⁻¹⁶ Ω m² along b, 46.4 at 7° from a and 51.0 at 7° from the normal to the ab plane, with a harmonic mean of 45.7.", "The mean plasma frequency is 1.34 eV for the majority spin and 1.25 eV for the minority spin, which add in squares. In these sums the two spins have 0.31 and 0.26 states per eV and atom, with root-mean-square velocities of 2.87 and 2.91 × 10⁵ m/s. With one relaxation time, the current's spin polarisation is 7%, in favour of the majority spin.", "The remaining notes are on the crystal's structure and ground state.", "DFT often gives a metal weak moments that the real one lacks, so this one's may not be real."]}, "run_times": {"this_property": ["r²SCAN single point with band energies, 5 runs (12 atoms, 224 k-points, spin-polarised): from 43 s (bands at 145 k-points) to 2.1 min (bands at 320 k-points) on 16 vCPUs, summing to 7.8 min.", "BoltzTraP2, band interpolation and Boltzmann transport, 3 runs (12 atoms, 14 bands): from 3 s (54 irreducible k-points) to 3 s (384 irreducible k-points) on 4 vCPUs, summing to 9 s.", "Together these used 2.1 vCPU-hours."]}}